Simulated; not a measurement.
{"formula": "BiSbSe3", "space_group": "Pnma", "property": "point defect", "of": {"defect": "Sn on Sb's site"}, "method": {"name": "HSE06 supercell at one k-point, with the atoms held where r²SCAN+rVV10 left them after a search in PBEsol, and corrected for its size", "program": "VASP 6.6.1, with our DFT code for the band gap and the permittivities, and pydefect 0.10.1 for the correction", "known_error": "Twenty donors' levels were 0.13 eV from measured ones on average, but the eight deeper than 0.1 eV were 0.3 off and the worst 1.2."}, "notes": ["Charges from +1 to −1 were calculated, in a supercell of 60 atoms whose images lie 11.6 Å apart. There, at one mean-value k-point, away from Γ, VASP relaxed nine defect structures with PBEsol, and then, with r²SCAN+rVV10, the best at each charge that the defect held. A relaxation stops, often at its first step in the second functional, once it is predicted to gain under 4 meV more in the first or 8 meV in the second, and that gain is counted. One that runs out of steps may have up to 50 meV left. The size correction (after Kumagai and Oba) uses a static permittivity of 16 to 128 by axis.", "Only the nearest neighbours are listed, so longer bonds may be left out.", "The remaining notes are on the crystal's structure and ground state.", "The ground state's band edges weren't searched for again with spin–orbit coupling, so its gap with that may be too wide. The ground state's two gaps alone don't show whether spin–orbit coupling has inverted the bands.", "Without spin–orbit coupling, the gap in r²SCAN+rVV10 of a compound of Pb, Bi or Po can be far wider than the real one, as it is in PbTe and Bi₂Te₃.", "With spin–orbit coupling a gap in r²SCAN+rVV10 is usually too narrow, unless the bands are inverted, so it needn't be nearer the real one than the gap without."], "values": {"host_band_gap_eV": 1.34, "stable_charges": [1, -1], "transition_levels": [{"charges": "+1/-1", "above_valence_band_eV": 0.58, "below_conduction_band_eV": 0.75}]}, "structure": {"cell": {"a": 11.902, "b": 4.065, "c": 11.578}, "sites": [["Bi", "4c", 0.0098, 0.25, 0.1671], ["Sb", "4c", 0.3517, 0.25, 0.9546], ["Se", "4c", 0.0543, 0.25, 0.6293], ["Se", "4c", 0.2105, 0.25, 0.3049], ["Se", "4c", 0.3728, 0.25, 0.5556]], "relaxed_in": "r²SCAN+rVV10", "starting_structure": "a calculated one from the Materials Project"}, "ground_state": {"method": "r²SCAN+rVV10", "program": "our DFT code", "energy_above_hull_meV_per_atom": 5, "magnetic_order": "none"}, "notes_on_the_results": {"notes": ["VASP then ran HSE06 on three of the defect's structures and on the perfect cell, with the atoms held. Those are the states that were stable in r²SCAN or might become so, and the hybrid hasn't tested any other charge. The valence-band top is the perfect cell's highest level, moved by r²SCAN's step from its k-point to the true top, and the gap of 1.3 eV is HSE06's by our DFT code. These values leave out spin–orbit coupling, which narrows the ground state's gap by 0.29 eV.", "As the Fermi level rises through the gap, the defect's charge goes from +1 to −1. (+1/−1) lies 0.58 eV above the valence-band top and 0.75 eV below the conduction-band bottom. It takes more than one electron at once (negative U), and there the charge 0 lies 0.11 eV higher.", "Counting from the valence-band top, the study from r²SCAN+rVV10's energies, in the same gap, has (+1/−1) at 0.54 eV.", "At a charge of −1, it has 5 Se at 2.76 to 3.13 Å, where Sb had 5 Se at 2.60 to 3.08 Å. At a charge of +1, it has 5 Se at 2.55 to 2.80 Å, where Sb had 5 Se at 2.60 to 3.08 Å, and lies 0.5 Å off the site."]}, "run_times": {"this_property": ["Our DFT code, r²SCAN single point (20 atoms, 20 k-points): 20 s on 4 vCPUs (Intel Xeon 6975P-C).", "Our DFT code, r²SCAN single point (20 atoms, 84 k-points): 15 s on 16 vCPUs (AMD EPYC).", "Our DFT code, r²SCAN single point with band energies, 3 runs (20 atoms, 20 k-points): from 13 s (bands at 22 k-points) to 21 s (bands at 54 k-points) on 16 vCPUs (AMD EPYC), summing to 50 s.", "Our DFT code, r²SCAN single point with band energies, 3 runs (20 atoms): from 18 s (20 k-points, bands at 10 k-points) to 28 s (32 k-points, bands at 4 k-points) on 4 vCPUs, summing to 72 s.", "Our DFT code, HSE06 single point with band energies (20 atoms, 32 k-points, bands at 3 k-points): 4.4 min on 32 vCPUs (AMD EPYC).", "Our DFT code, r²SCAN DFPT Γ-point phonons, permittivity and Born charges with their ground state (20 atoms, 40 k-points, further k-points of its own for the field's response): 49 min on 4 vCPUs (AMD EPYC 7R43).", "pydefect, finite-size charge corrections, 10 runs: 3 to 4 s each on 4 vCPUs (AMD EPYC), summing to 33 s.", "Its runs, timed or not, include those on the perfect crystal, and the semilocal search for the defect's structures."]}}